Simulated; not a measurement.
{"formula": "Sr2Ti3O8", "space_group": "C2/m", "property": "point defect", "of": {"defect": "Li on Sr's site"}, "method": {"name": "DD-RSH-CAM supercell at one k-point, with the atoms held where r²SCAN left them after a search in PBEsol, and corrected for its size", "program": "VASP 6.6.1, with our DFT code for the band gap and the permittivities, and pydefect 0.10.1 for the correction", "known_error": "Four deep acceptors' levels were 0.4 to 1.2 eV deeper than measured."}, "notes": ["Charges from +3 to −1 were calculated, in a supercell of 65 atoms whose images lie 9.5 Å apart. There, at one mean-value k-point, away from Γ, VASP relaxed 13 defect structures with PBEsol, and then, with r²SCAN, the best at each charge that the defect held. A relaxation stops, often at its first step in the second functional, once it is predicted to gain under 4 meV more in the first or 8 meV in the second, and that gain is counted. One that runs out of steps may have up to 50 meV left. The size correction (after Kumagai and Oba) uses a static permittivity of 11 to 181 by axis.", "VASP then ran DD-RSH-CAM on six of the defect's structures and on the perfect cell, with the atoms held. Those are the states that were stable in r²SCAN or might become so, and the hybrid hasn't tested any other charge. The valence-band top is the perfect cell's highest level, moved by r²SCAN's step from its k-point to the true top, and the gap of 6.0 eV is DD-RSH-CAM's by our DFT code. DD-RSH-CAM's share of exact exchange falls from 100% at short range to 23% at long range, which is the inverse of the crystal's electronic permittivity, and is half way between at 0.3 Å. Where a band edge is made of d levels whose shell isn't full, DD-RSH-CAM's gap can be far too wide: by 1 to 3 eV in the monoxides from MnO to NiO (Liu et al., 2020, J. Phys.: Condens. Matter 32, 015502). In our tests it is 0.7 eV too wide in TiO₂, whose shell is empty, and in LiCoO₂, whose cobalt has no moment, it is 6.5 eV where HSE06 gives 4.2.", "The remaining notes are on the crystal's structure and ground state.", "In a wide-gap oxide of Ti, V, Nb, Ta, Mo or W, the gap in r²SCAN is typically 0 to 15% below the measured edge of absorption, by our tests."], "caution": "Some of these results are doubtful; see the notes after them.", "values": {"stable_charges": null, "transition_levels": null}, "structure": {"cell": {"a": 11.724, "b": 6.137, "c": 5.12, "beta": 110.07}, "sites": [["Sr", "4i", 0.2758, 0, 0.832], ["Ti", "2a", 0, 0, 0], ["Ti", "4h", 0, 0.2652, 0.5], ["O", "4i", 0.0947, 0, 0.3994], ["O", "4i", 0.3988, 0, 0.5316], ["O", "8j", 0.0961, 0.2176, 0.8861]], "relaxed_in": "r²SCAN", "starting_structure": "a calculated one, made by putting other elements into a structure from the Materials Project or the Crystallography Open Database and relaxing it with the learned potential PET-OMat"}, "ground_state": {"method": "r²SCAN", "program": "our DFT code", "energy_above_hull_meV_per_atom": 46, "magnetic_order": "none"}, "notes_on_the_results": {"notes": ["Its levels in DD-RSH-CAM aren't settled, since not every run finished soundly.", "Counting from the valence-band top, the study from r²SCAN's energies, in HSE06's gap of 4.5 eV, has (+2/+1) at 0.86 eV; (+1/−1) at 1.16 eV. That puts (+2/+1) 3.64 eV and (+1/−1) 3.34 eV below HSE06's conduction-band bottom.", "These further numbers aren't settled. By DD-RSH-CAM's own states, at +2, +1, 0 and −1, (+2/+1) lies 1.73 eV above the valence-band top, the metastable (0/−1) lies 1.76 eV above the valence-band top and (+1/−1) lies 2.18 eV above the valence-band top.", "Places off the site weren't searched at a charge of −1, and so small an ion may lie lower at one."]}, "run_times": {"this_property": ["Our DFT code, r²SCAN DFPT permittivity and Born charges with their ground state (13 atoms, 60 k-points, further k-points of its own for the field's response): 12 s on 16 vCPUs (AMD EPYC).", "Our DFT code, RPA@r²SCAN dielectric matrix at one q-point with its ground state (13 atoms, 4 k-points, 722 empty bands, 150 eV screening cutoff): 10 s on 16 vCPUs (AMD EPYC).", "Our DFT code, DD-RSH-CAM single point (13 atoms, 30 k-points): 28 s on 16 vCPUs (AMD EPYC).", "Our DFT code, DD-RSH-CAM's screened stand-in single point with band energies (13 atoms, 30 k-points, bands at 10 k-points): 78 s on 16 vCPUs (AMD EPYC).", "Our DFT code, r²SCAN single point (13 atoms, 60 k-points): 4 s on 4 vCPUs (AMD EPYC).", "Our DFT code, HSE06 single point with band energies (13 atoms, 30 k-points, bands at 10 k-points): 75 s on 16 vCPUs (AMD EPYC).", "Our DFT code, r²SCAN single point with band energies (13 atoms, 135 k-points, bands at 4 k-points): 9 s on 4 vCPUs (AMD EPYC).", "Our DFT code, r²SCAN DFPT Γ-point phonons, permittivity and Born charges with their ground state (13 atoms, 60 k-points, further k-points of its own for the field's response): 26 s on 16 vCPUs (AMD EPYC).", "Our DFT code, r²SCAN DFPT Γ-point phonons with their ground state (13 atoms, 216 k-points): 36 s on 16 vCPUs (AMD EPYC).", "pydefect, finite-size charge corrections, 25 runs: 2 to 4 s each on 4 vCPUs, summing to 64 s.", "Its runs, timed or not, include those on the perfect crystal, and the semilocal search for the defect's structures."]}}